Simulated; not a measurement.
{"formula": "SrPbMo2O8", "space_group": "I-4m2", "property": "orbital make-up of the electronic states", "method": {"name": "r²SCAN, with Löwdin's projections of the states", "program": "our DFT code", "known_error": "In our tests on 61 crystals, our DFT code and VASP agreed within 0.05 eV on a centre and 1 point on a share nine times in ten, but another choice of orbitals often changes a share by 10 to 60% of itself, and typically moves a centre by 0.1 eV, or by 0.3 for an early metal's d and 0.7 for a metal's p."}, "notes": ["Our DFT code projects the states on free atoms' orbitals, made orthogonal by Löwdin's method, and our own script averages over energy, so counts and shares are approximate.", "A shell's centre is the mean energy of the middle 80% of its filled states, over all its element's atoms, and its marks are the means around their 10% and 90% points. Its count includes its share of the bonds, so a formally empty shell has one too.", "What a shell has below the lowest energy that is counted, as in the 2s bands of N, O and F, is left out, so its count can be short.", "Energies are from the valence-band top, and states are counted down to −12 eV, or −17 for Pb 6s. A shell may have gaps between its marks, so its centre is a mean and needn't be a level. Weight in a distant band can pull a mark far out, and the centre too.", "The shares of the highest filled and the lowest empty state are means over any states that are degenerate with them. Those within 0.3 eV can differ, since a flatter band nearby can outweigh that state.", "The rest of the states lies in shells that aren't named, such as most elements' outer s, or in no orbital, as between the atoms. Most metals' empty p shells aren't projected on, so their neighbours' counts and shares take in part of that weight.", "The empty d shell of Sr is projected on for the shares, and not for the counts.", "The d shell of Sr is wide enough to take in part of the neighbours' states, so its weight in the filled states can be too high.", "These states are calculated without spin–orbit coupling, which would split Pb 6p.", "The remaining notes are on the crystal's structure and ground state.", "In a wide-gap oxide of Ti, V, Nb, Ta, Mo or W, the gap in r²SCAN is typically 0 to 15% below the measured edge of absorption, by our tests."], "structure": {"cell": {"a": 7.701, "c": 6.863}, "sites": [["Sr", "2a", 0, 0, 0], ["Pb", "2c", 0, 0.5, 0.25], ["Mo", "2b", 0, 0, 0.5], ["Mo", "2d", 0, 0.5, 0.75], ["O", "8i", 0.18, 0, 0.6599], ["O", "8i", 0.3184, 0, 0.0921]], "relaxed_in": "r²SCAN", "starting_structure": "a calculated one from the Alexandria database"}, "values": {"filled_shells": {"Pb 6s": {"electrons_per_atom": 1.9, "centre_eV": -4.53, "lower_mark_eV": -6.5, "upper_mark_eV": -0.2}, "Pb 6p": {"electrons_per_atom": 0.8, "centre_eV": -3.29, "lower_mark_eV": -4.3, "upper_mark_eV": -1.4}, "Mo 4d": {"electrons_per_atom": 3.4, "centre_eV": -3.71, "lower_mark_eV": -4.3, "upper_mark_eV": -2.8}, "O 2p": {"electrons_per_atom": 4.8, "centre_eV": -2.02, "lower_mark_eV": -4.1, "upper_mark_eV": -0.7}}, "shares_within_0.3_eV_of_the_valence_band_top_percent": {"O 2p": 68, "Pb 6s": 22, "Mo 4d": 5, "the rest": 5}, "shares_within_0.3_eV_of_the_conduction_band_bottom_percent": {"Mo 4d": 53, "O 2p": 27, "Pb 6p": 11, "Sr 4d": 4, "the rest": 6}, "shares_of_the_highest_filled_state_percent": {"O 2p": 64, "Pb 6s": 26, "Mo 4d": 5, "the rest": 5}, "shares_of_the_lowest_empty_state_percent": {"Mo 4d": 53, "O 2p": 26, "Sr 4d": 17, "the rest": 5}}, "ground_state": {"method": "r²SCAN", "program": "our DFT code", "energy_above_hull_meV_per_atom": 41, "magnetic_order": "none"}, "run_times": {"this_property": ["Our DFT code, r²SCAN single point with density of states, 2 runs (12 atoms, 5×5×5 k-mesh, 11×11×11 k-mesh for the density of states): 29 to 33 s each on 16 vCPUs (Intel Xeon).", "Of these, the runs added for the analysis of the shells (methods run: r²SCAN) used 7.7 vCPU-minutes.", "Of these, the runs added for the analysis of the band edges (methods run: r²SCAN) used 8.8 vCPU-minutes.", "A calculation may also rest on runs that weren't added for it."]}}